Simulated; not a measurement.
{"formula": "CdSiAsP", "space_group": "I2_12_12_1", "property": "surface energy and band edges", "of": {"face": "(0 1 1)", "termination": "half a plane of As, with Cd at 0.60 Å beneath it as cut"}, "method": {"name": "r²SCAN on a slab", "program": "dft"}, "notes": ["The cut leaves half of one plane on each side, and a face that ends in a whole plane can have very different values.", "The cut breaks 5.7 Cd–P (2.59 Å), 2.8 Cd–As (2.63 Å) and 2.8 Si–As (2.35 Å) bonds per nm², for the two new faces together.", "The slab is bare and stoichiometric. A learned potential (PET-OMat) chose its cut and starting positions, from which r²SCAN relaxed it, with its middle held.", "The remaining notes are on the crystal's structure and ground state.", "The gap in r²SCAN is typically 20 to 30% too narrow, by our tests."], "caution": "Some of these results are doubtful; see the notes after them.", "structure": {"cell": {"a": 5.766, "b": 5.846, "c": 10.705}, "sites": [["Cd", "4c", 0, 0.25, 0.1173], ["Si", "4c", 0, 0.25, 0.6208], ["As", "4a", 0.2884, 0, 0.25], ["P", "4b", 0.25, 0.5485, 0]], "relaxed_in": "r²SCAN", "starting_structure": "a calculated one, made by putting other elements into a structure from the Materials Project or the Crystallography Open Database and relaxing it with the learned potential PET-OMat", "slab": {"atoms": 64, "thickness_A": 20.5, "surface_cell": {"a": 5.77, "b": 12.2, "gamma": 90.0}}}, "values": {"surface_energy_J_per_m2": null, "ionisation_energy_eV": null, "electron_affinity_eV": null}, "ground_state": {"method": "r²SCAN", "program": "dft", "energy_above_hull_meV_per_atom": 6, "magnetic_order": "none"}, "notes_on_the_results": {"notes": ["More than 3.5 Å below the face, neighbouring atoms move 0.5 Å against each other as the slab relaxes, so it may no longer be a piece of this crystal. So its figures are unreliable, and none is given as a value."], "on_the_method": {"known_error": "None applies, since it gives no value."}}, "run_times": {"this_property": ["The learned potential PET-OMat, first guess at the structure, which DFT may not use (8 atoms): 16 s on 4 vCPUs (Intel Xeon).", "The learned potential PET-OMat, screening and relaxations of candidate slabs, 3 runs (at most 128 atoms): from 59 s (1 face) to 4.7 min (14 faces) on 16 vCPUs (Intel Xeon), summing to 7.3 min.", "r²SCAN single point, 14 runs: from 13 s (16 atoms, 105 k-points) to 2.3 min (32 atoms, 90 k-points, cell with vacuum) on 16 vCPUs (AMD EPYC), summing to 13 min.", "r²SCAN single point, 6 runs: from 7 s (8 atoms, 54 k-points) to 38 s (24 atoms, 9 k-points, cell with vacuum) on 4 vCPUs (AMD EPYC), summing to 2.1 min.", "r²SCAN relaxation in a fixed cell, 6 runs (cell with vacuum): from 26 s (24 atoms, 9 k-points, 6 steps) to 1.8 min (64 atoms, 8 k-points, 7 steps) on 16 vCPUs (AMD EPYC), summing to 6.0 min.", "r²SCAN single point with band energies, 3 runs (cell with vacuum): from 67 s (40 atoms, 9 k-points, bands at 20 k-points) to 2.9 min (64 atoms, 15 k-points, bands at 18 k-points) on 16 vCPUs (AMD EPYC), summing to 6.9 min.", "r²SCAN single point with band energies, 2 runs (8 atoms, bands at 1 k-point): 7 s (48 k-points) and 8 s (75 k-points) on 4 vCPUs (AMD EPYC).", "HSE06 single point with band energies (8 atoms, 75 k-points, bands at 5 k-points): 32 s on 16 vCPUs (AMD EPYC).", "HSE06 single point, 2 runs (cell with vacuum): 3.4 min (24 atoms, 4 k-points) and 29 min (48 atoms, 6 k-points) on 16 vCPUs (AMD EPYC).", "Together these used 18 vCPU-hours.", "These runs were for 5 cuts of its faces together."]}}